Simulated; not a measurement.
{"formula": "CaTa2O6", "space_group": "Pnma", "property": "the electronic and static permittivities, Born charges and optical vibrations at Γ", "method": {"name": "the dielectric response, starting from the crystal as relaxed in revPBE", "program": "our DFT code", "run_in": "revPBE", "as_run": ["Our DFT code calculated the response to a field and the vibrations at Γ by perturbation theory in revPBE, for the relaxed crystal."], "by_quantity": ["birefringence: revPBE, of the electrons alone, at long wavelengths; in size", "refractive index: revPBE, of the electrons alone, at long wavelengths"], "in_general": "Perturbation theory gives the electronic permittivity and, except in most magnets, the Born charges. Where it can't take the ground state's functional, another stands in. Harmonic vibrations give the ions' part. Against measurements, r²SCAN's electronic permittivity was typically 5% off (HSE06's 2%), at worst 31% high or 66% low, and the top frequency 3%. Across 120 crystals, r²SCAN's static permittivity was typically 4% off below 20, and 21% above. Our DFT code gives the electrons' response and force constants. A repeat uses VASP. Our own scripts take slopes where runs give only forces or Berry phases, impose symmetry and sum rules, find the modes, and apply Gonze and Lee's formulas."}, "notes": ["Our DFT code calculated the response to a field and the vibrations at Γ by perturbation theory in revPBE, for the relaxed crystal."], "structure": {"cell": {"a": 11.275, "b": 7.615, "c": 5.468}, "sites": [["Ca", "4c", 0.0396, 0.25, 0.0433], ["Ta", "8d", 0.1411, 0.5057, 0.5331], ["O", "4c", 0.1434, 0.25, 0.4505], ["O", "4c", 0.3772, 0.25, 0.1552], ["O", "8d", 0.0236, 0.539, 0.2713], ["O", "8d", 0.2148, 0.0576, 0.8627]], "relaxed_in": "revPBE", "starting_structure": "a measured one from the Crystallography Open Database"}, "values": {"electronic_permittivity": 4.84, "static_permittivity": 58.8, "refractive_index": 2.201, "birefringence": 0.214, "lowest_optical_vibration_at_Γ_in_cm⁻¹": 41, "highest_vibration_at_Γ_without_the_longitudinal_shift_in_cm⁻¹": 864, "highest_vibration_at_Γ_with_the_longitudinal_shift_in_cm⁻¹": 864}, "notes_on_the_results": {"notes": ["Electronic permittivity ε∞, with the ions held: 4.95 along a, 5.26 along b and 4.32 along c, with a mean of 4.84. Well below the gap and above the vibrations, the mean gives a refractive index of 2.201, and the birefringence is 0.214.", "Born charges in e, as means over directions: Ca +2.68 (principal values +2.32, +2.45 and +3.27), Ta +6.93 (principal values +5.27, +7.46 and +8.07), O1 −2.97 (principal values −6.16, −1.56 and −1.18), O2 −2.94 (principal values −5.78, −1.74 and −1.29), O3 −2.56 (principal values −3.80, −2.19 and −1.70), O4 −2.76 (principal values −5.41, −1.70 and −1.15).", "Static permittivity, with the ions free and the cell held: 54.9 along a, 102 along b and 19.2 along c, with a mean of 58.8. Of the 54.0 that the ions add to the mean, 23.6 comes from the vibration at 102 cm⁻¹ (kinetic energy 57% Ta and 36% O), 6.77 from that at 94 cm⁻¹ (61% Ta, 23% O and 16% Ca) and 6.70 from that at 181 cm⁻¹ (65% O and 26% Ca). The polar vibrations' mean frequency, weighted by what each adds and taken over inverse squares, is 123 cm⁻¹.", "Optical vibrations at Γ, without the longitudinal shift, run from 41 to 864 cm⁻¹, and number 105. The lowest one's kinetic energy is 94% Ta, and the highest one's 99% O. With the field that a long polar wave brings, the polar vibrations reach 851 cm⁻¹ at most, so the highest frequency is still the 864 of one that isn't polar."]}, "run_times": {"this_calculation": ["Our DFT code, revPBE DFPT Γ-point phonons, permittivity and Born charges with their ground state (36 atoms, 24 k-points, 128-point k-mesh for the field's response in a reduced basis): 20 min on 16 vCPUs (Intel Xeon)."]}}